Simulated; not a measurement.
{"formula": "Rh2GaP", "space_group": "P2_1/c", "property": "orbital make-up of the electronic states", "method": {"name": "r²SCAN, with Löwdin's projections of the states", "program": "our DFT code", "known_error": "In our tests on 61 crystals, our DFT code and VASP agreed within 0.05 eV on a centre and 1 point on a share nine times in ten, but another choice of orbitals often changes a share by 10 to 60% of itself, and typically moves a centre by 0.1 eV, or by 0.3 for an early metal's d and 0.7 for a metal's p."}, "notes": ["Our DFT code projects the states on free atoms' orbitals, made orthogonal by Löwdin's method, and our own script averages over energy, so counts and shares are approximate.", "A shell's centre is the mean energy of the middle 80% of its filled states, over all its element's atoms, and its marks are the means around their 10% and 90% points. Its count includes its share of the bonds, so a formally empty shell has one too.", "Energies are from the Fermi level, and states are counted down to −12 eV, or −17 for Ga 4s, Ga 4p and P 3p. A shell may have gaps between its marks, so its centre is a mean and needn't be a level. Weight in a distant band can pull a mark far out, and the centre too.", "Densities of states are of both spins, and are converged to about 5%, except beside narrow peaks and in dips. Those at the Fermi level are averaged over about 0.1 eV, so beside a steep edge they take in its tail.", "The rest of the states lies in shells that aren't named, such as most elements' outer s, or in no orbital, as between the atoms. Most metals' empty p shells aren't projected on, so their neighbours' counts and shares take in part of that weight."], "values": {"filled_shells": {"Rh 4d": {"electrons_per_atom": 8.3, "centre_eV": -2.98, "lower_mark_eV": -5.8, "upper_mark_eV": -1.0}, "Ga 4s": {"electrons_per_atom": 1.2, "centre_eV": -6.48, "lower_mark_eV": -8.5, "upper_mark_eV": -2.5}, "Ga 4p": {"electrons_per_atom": 2.0, "centre_eV": -3.39, "lower_mark_eV": -8.1, "upper_mark_eV": -0.7}, "P 3p": {"electrons_per_atom": 3.3, "centre_eV": -5.08, "lower_mark_eV": -7.2, "upper_mark_eV": -1.3}}, "states_at_the_fermi_level_per_eV_per_atom": 0.34, "mean_states_per_eV_per_atom_in_ranges_from_the_fermi_level": {"−1.5 to 0 eV": 0.76, "−0.3 to 0 eV": 0.42, "0 to 0.3 eV": 0.3, "0 to 1.5 eV": 0.28}, "shares_at_the_fermi_level_percent": {"Rh 4d": 52, "Ga 4p": 20, "P 3p": 16, "Ga 4s": 3, "the rest": 9}, "states_at_the_fermi_level_per_eV_per_atom_of_its_element": {"Rh 4d": 0.36, "Ga 4s": 0.044, "Ga 4p": 0.27, "P 3p": 0.22}}, "structure": {"cell": {"a": 6.94, "b": 6.042, "c": 5.517, "beta": 89.89}, "sites": [["Rh", "4e", 0.0929, 0.2118, 0.4908], ["Rh", "4e", 0.3331, 0.7024, 0.0056], ["Ga", "4e", 0.3855, 0.0999, 0.1956], ["P", "4e", 0.13, 0.5592, 0.3047]], "relaxed_in": "r²SCAN", "starting_structure": "a calculated one from the Alexandria database"}, "ground_state": {"method": "r²SCAN", "program": "our DFT code", "energy_above_hull_meV_per_atom": 17, "magnetic_order": "none"}, "notes_on_the_results": {"notes": ["Within 1.5 eV of the Fermi level the density of states, per eV and atom and averaged over about 0.1 eV, is highest (1.27) at −1.25 eV. Within 1.5 eV of the Fermi level it is lowest (0.21) at +0.75 eV."]}, "run_times": {"this_property": ["Our DFT code, r²SCAN single point with density of states (16 atoms, 210 k-points, 1,320-point k-mesh for the density of states): 69 s on 16 vCPUs (AMD EPYC)."]}}